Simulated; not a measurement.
{"formula": "Ti3Te", "space_group": "I-4", "property": "surface energy and work function", "of": {"face": "(1 1 0)", "termination": "Ti, with Ti at 0.31 Å and Ti at 0.51 Å beneath it as cut"}, "method": {"name": "r²SCAN on a slab", "program": "dft", "known_error": "In our r²SCAN tests on four faces of Fe and Ni, work functions were 0.25 to 1.0 eV too low, and Fe's mean surface energy matched measurement; other magnets' are untested."}, "notes": ["The slab was started in the crystal's magnetic order, and no other was tried at the face.", "The surface stress is rough: in our test on one face of a metal, it went from 0.8 to 1.9 N/m with the mesh and the thickness.", "The cut breaks 25.2 Ti–Ti (3.03 to 3.34 Å) and 15.1 Ti–Te (2.72 to 2.96 Å) bonds per nm², for the two new faces together.", "The slab is bare and stoichiometric. A learned potential (PET-OMat) chose its cut and starting positions, from which r²SCAN relaxed it. A reconstruction may have been missed, and no other thickness was tried.", "The values leave out spin–orbit coupling."], "caution": "Some of these results are doubtful; see the notes after them.", "structure": {"cell": {"a": 10.48, "c": 5.353}, "sites": [["Ti", "8g", 0.0132, 0.1478, 0.235], ["Ti", "8g", 0.083, 0.5991, 0.0559], ["Ti", "8g", 0.1924, 0.7152, 0.4705], ["Te", "8g", 0.0238, 0.2147, 0.734]], "relaxed_in": "r²SCAN", "starting_structure": "a guess, made by putting other elements into another crystal's structure, and relaxing or resizing it with learned potentials", "slab": {"atoms": 32, "thickness_A": 14.8, "surface_cell": {"a": 5.35, "b": 7.88, "gamma": 70.1}}}, "values": {"surface_energy_J_per_m2": 1.09, "work_function_eV": 3.29, "tensile_surface_stress_averaged_over_directions_N_per_m": 0.0, "outer_atoms_move_out_from_slab_middle_A": {"Ti": -0.48}}, "ground_state": {"method": "r²SCAN", "program": "dft", "energy_above_hull_meV_per_atom": 24, "magnetic_order": "ferromagnetic", "kind_of_order_is_decided_in_this_method": false}, "notes_on_the_results": {"notes": ["Those differ slightly, which adds to the error of any difference between the runs, and can by itself fail a check.", "The remaining notes are on the crystal's structure and ground state.", "The magnetic order is undecided, since the lowest states are too close to rank with confidence. DFT often gives a metal weak moments that the real one lacks, so this one's may not be real."]}, "run_times": {"this_property": ["The learned potential PET-OMat, first guess at the structure, which DFT may not use (16 atoms): 7 s on 4 vCPUs (AMD EPYC).", "The learned potential PET-OMat, screening and relaxations of candidate slabs, 3 runs (at most 96 atoms): from 2.3 min (1 face) to 3.9 min (14 faces) on 16 vCPUs, summing to 8.8 min.", "r²SCAN relaxation in a fixed cell, with its SCF unconverged (32 atoms, 49 k-points, spin-polarised, cell with vacuum): 37 min on 16 vCPUs (Intel Xeon).", "r²SCAN relaxation in a fixed cell (32 atoms, 49 k-points, spin-polarised, cell with vacuum, 9 steps): 2.5 h on 32 vCPUs (Intel Xeon).", "r²SCAN relaxation in a fixed cell (32 atoms, 28 k-points, spin-polarised, cell with vacuum, 8 steps): 42 min on 16 vCPUs (Intel Xeon).", "r²SCAN single point, 10 runs (spin-polarised): from 5.5 min (32 atoms, 121 k-points, cell with vacuum) to 16 min (48 atoms, 49 k-points, cell with vacuum) on 16 vCPUs (Intel Xeon), summing to 89 min.", "r²SCAN relaxation in a fixed cell, 2 runs (48 atoms, 25 k-points, spin-polarised, cell with vacuum, 6 steps): 14 to 18 min each on 16 vCPUs (Intel Xeon).", "Together these used 137 vCPU-hours.", "These runs were for 4 cuts of its faces together."]}}